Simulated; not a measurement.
{"formula": "MnNi4Ge", "space_group": "C2/m", "property": "orbital make-up of the electronic states", "method": {"name": "r²SCAN, with Löwdin's projections of the states", "program": "our DFT code", "known_error": "In our tests on 61 crystals, our DFT code and VASP agreed within 0.05 eV on a centre and 1 point on a share nine times in ten, but another choice of orbitals often changes a share by 10 to 60% of itself, and typically moves a centre by 0.1 eV, or by 0.3 for an early metal's d and 0.7 for a metal's p."}, "notes": ["Our DFT code projects the states on free atoms' orbitals, made orthogonal by Löwdin's method, and our own script averages over energy, so counts and shares are approximate.", "A shell's centre is the mean energy of the middle 80% of its filled states, over all its element's atoms, and its marks are the means around their 10% and 90% points. Its count includes its share of the bonds, so a formally empty shell has one too.", "Energies are from the Fermi level, and states are counted down to −12 eV, or −17 for Ge 4s and Ge 4p. A shell may have gaps between its marks, so its centre is a mean and needn't be a level. Weight in a distant band can pull a mark far out, and the centre too.", "Densities of states are of both spins, and are converged to about 5%, except beside narrow peaks and in dips. Those at the Fermi level are averaged over about 0.1 eV, so beside a steep edge they take in its tail.", "The rest of the states lies in shells that aren't named, such as most elements' outer s, or in no orbital, as between the atoms. Most metals' empty p shells aren't projected on, so their neighbours' counts and shares take in part of that weight.", "The remaining notes are on the crystal's structure and ground state.", "r²SCAN can give a metal moments that are too large, or that the real one lacks, and can choose the wrong order."], "values": {"filled_shells": {"Mn 3d": {"electrons_per_atom": 5.7, "centre_eV": -2.97, "lower_mark_eV": -4.8, "upper_mark_eV": -1.0}, "Ni 3d": {"electrons_per_atom": 8.9, "centre_eV": -1.98, "lower_mark_eV": -3.9, "upper_mark_eV": -0.6}, "Ge 4s": {"electrons_per_atom": 1.5, "centre_eV": -9.98, "lower_mark_eV": -11.6, "upper_mark_eV": -4.3}, "Ge 4p": {"electrons_per_atom": 3.2, "centre_eV": -4.8, "lower_mark_eV": -7.0, "upper_mark_eV": -1.7}}, "states_at_the_fermi_level_per_eV_per_atom": 0.47, "mean_states_per_eV_per_atom_in_ranges_from_the_fermi_level": {"−1.5 to 0 eV": 1.71, "−0.3 to 0 eV": 0.65, "0 to 0.3 eV": 0.43, "0 to 1.5 eV": 0.51}, "shares_at_the_fermi_level_percent": {"Ni 3d": 70, "Mn 3d": 10, "Ge 4p": 8, "Ge 4s": 1, "the rest": 11}, "states_at_the_fermi_level_per_eV_per_atom_of_its_element": {"Mn 3d": 0.28, "Ni 3d": 0.5, "Ge 4s": 0.036, "Ge 4p": 0.23}}, "structure": {"cell": {"a": 7.982, "b": 3.475, "c": 5.169, "beta": 108.12}, "sites": [["Mn", "2a", 0, 0, 0], ["Ni", "4i", 0.3336, 0, 0.1661], ["Ni", "4i", 0.3342, 0, 0.6655], ["Ge", "2c", 0, 0, 0.5]], "relaxed_in": "r²SCAN", "starting_structure": "a calculated one from the Alexandria database"}, "ground_state": {"method": "r²SCAN", "program": "our DFT code", "energy_above_hull_meV_per_atom": 62, "magnetic_order": "antiferromagnetic"}, "notes_on_the_results": {"notes": ["Within 1.5 eV of the Fermi level the density of states, per eV and atom and averaged over about 0.1 eV, is highest (2.29) at −0.85 eV. Within 1.5 eV of the Fermi level it is lowest (0.40) at +0.20 eV."]}, "run_times": {"this_property": ["Our DFT code, r²SCAN single point with density of states (12 atoms, 350 k-points, 2,394-point k-mesh for the density of states, spin-polarised): 2.6 min on 16 vCPUs (AMD EPYC)."]}}